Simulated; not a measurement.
{"formula": "Y5Bi4As", "space_group": "I4/mmm", "property": "plasma frequency and Fermi velocity", "method": {"name": "r²SCAN+rVV10", "program": "The DFT code and BoltzTraP2 26.3.1", "known_error": "In our tests on 28 metals, its plasma frequencies missed the measured ones by 13% in the median and were mostly too high, most of all in the magnets Fe and FeSn, at 1.7 and 2.6 times the measured."}, "notes": ["BoltzTraP2 interpolated the bands from 1235 irreducible k-points. The sums over the Fermi surface are at 300 K, without spin–orbit coupling. The plasma frequency is Drude's, unscreened. All electrons are taken to have one mean free path λ, which isn't calculated. Correlations that make electrons heavier are left out."], "values": {"plasma_frequency_eV": 1.72, "rms_fermi_velocity_1e5_m_per_s": 5.46, "resistivity_times_mean_free_path_1e-16_ohm_m2": 94.6, "lowest_plasma_frequency_eV": 1.69, "highest_plasma_frequency_eV": 1.78, "resistivity_times_mean_free_path_along_best_axis_1e-16_ohm_m2": 86.8, "resistivity_times_mean_free_path_along_worst_axis_1e-16_ohm_m2": 99.0}, "structure": {"cell": {"a": 4.389, "c": 30.969}, "sites": [["Y", "2a", 0, 0, 0], ["Y", "4e", 0, 0, 0.2006], ["Y", "4e", 0, 0, 0.4068], ["Bi", "4e", 0, 0, 0.0993], ["Bi", "4e", 0, 0, 0.3025], ["As", "2b", 0, 0, 0.5]], "relaxed_in": "r²SCAN+rVV10", "starting_structure": "a calculated one from the Alexandria database"}, "ground_state": {"method": "r²SCAN+rVV10", "program": "dft", "energy_above_hull_meV_per_atom": 36, "magnetic_order": "none"}, "notes_on_the_results": {"notes": ["The plasma frequency is 1.69 eV in the ab plane and 1.78 along c, with a root mean square of 1.72. On their own k-mesh, these sums have 0.11 states per eV and atom at the Fermi level.", "The resistivity times λ is 99.0 × 10⁻¹⁶ Ω m² in the ab plane and 86.8 along c, with a harmonic mean of 94.6.", "The remaining notes are on the crystal's structure and ground state.", "Spin–orbit coupling takes the ground state's density of states at the Fermi level from 0.11 to 0.15 per eV per atom."]}, "run_times": {"this_property": ["r²SCAN+rVV10 single point with band energies, 9 runs (10 atoms, 243 k-points): from 8 s (bands at 72 k-points) to 41 s (bands at 1,235 k-points) on 16 vCPUs (AMD EPYC), summing to 2.9 min.", "BoltzTraP2, band interpolation and Boltzmann transport, 5 runs (10 atoms, 8 bands): from 3 s (35 irreducible k-points) to 13 s (1,235 irreducible k-points) on 4 vCPUs (AMD EPYC), summing to 27 s.", "Together these used 47 vCPU-minutes."]}}